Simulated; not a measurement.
{"formula": "Ni2IrZnB", "space_group": "P4/mmm", "property": "optical response and colour of a metal", "method": {"name": "r²SCAN", "program": "dft", "known_error": "In our tests on 21 metals, its reflectance near 633 nm missed the measured one by 4 percentage points in the median, but by 19 to 28 in copper, TiN and AuAl₂, and in an earlier test by 38 in VN."}, "notes": ["The spectrum is that of independent particles, without local fields or spin–orbit coupling. The free electrons' damping isn't calculated, but taken as 0.1 eV. The transitions between bands are smeared by 0.1 eV, and their lifetimes, which would smooth peaks and dips, are left out.", "A reflectance is a flat surface's at normal incidence, and the colour is that of its mirror reflection in daylight. They and ε are means over polarisations. The film is free-standing and has that mean ε, and the sunlight is AM1.5G. The sphere is far smaller than the wavelength, and a value for a range is a mean over photon energy.", "The lowest plasmon is taken as the first energy at which ε₁ rises through zero with an ε₂ under 2, or under 5 if that zero is sharp. The strongest peak of energy loss can lie far higher. Over 8 eV ε₁ often grazes zero, so the plasmon can be many eV wide, and another zero could have counted. Its energy hasn't been tested against measurement."], "values": {"unscreened_plasma_energy_of_free_electrons_eV": 1.65, "polarisation_of_plasmon_and_onset": "none, as they are those of the mean ε", "lowest_plasmon_eV": 16.69, "interband_onset_eV": null, "reflectance_percent": {"450 nm": 48, "550 nm": 56, "633 nm": 59, "650 nm": 60}, "permittivity_at_633_nm": {"ε1": -4.7, "ε2": 21}, "interband_ε2": {"0.5 eV": 50, "0.75 eV": 48, "1 eV": 50, "1.25 eV": 39, "1.5 eV": 38, "2 eV": 21, "3 eV": 9.7, "5 eV": 8.5}, "plasmonic_quality_−ε1/ε2_at_633_nm": 0.22, "colour_CIELAB": {"L*": 80, "a*": 0, "b*": 7, "C*": 7}, "sunlight_absorbed_by_an_opaque_piece_percent": 41, "daylight_through_a_10_nm_film_percent": 25, "width_of_hyperbolic_range_eV": 0.0, "absorption_of_a_small_sphere_in_water_um2_per_um3": {"400 to 700 nm": 19, "700 to 1350 nm": 3.7}, "mean_interband_ε2_from_800_to_2500_nm": 45}, "structure": {"cell": {"a": 3.814, "c": 4.004}, "sites": [["Ni", "2e", 0, 0.5, 0.5], ["Ir", "1a", 0, 0, 0], ["Zn", "1c", 0.5, 0.5, 0], ["B", "1b", 0, 0, 0.5]], "relaxed_in": "r²SCAN", "starting_structure": "a calculated one from the Alexandria database"}, "ground_state": {"method": "r²SCAN", "program": "dft", "energy_above_hull_meV_per_atom": 111, "magnetic_order": "none"}, "notes_on_the_results": {"notes": ["The free electrons' plasma energy is 1.65 eV (1.7 across c and 1.6 along c). The mean ε₁ first rises through zero at 0.13 eV, but with an ε₂ of 130 that is too damped to count as a plasmon. The lowest zero that is sharp, or has little loss, is the plasmon at 16.69 eV.", "Up to 8 eV, the mean ε₂ of the transitions between bands has local peaks of 8.5 at 5.0 eV and 9.3 at 6.6 eV. It is already over 1 at 0.3 eV, the lowest energy that is looked at, so no onset is given. A clear window, in which it stays under 1 just above the plasmon, is looked for only where the plasmon lies under 5 eV.", "At 633 nm, depending on the polarisation, it reflects 58% across c and 62% along c, a contrast of 4 points.", "Between 0.5 and 5 eV, a small sphere of it in water absorbs with its most prominent peak at 4.00 eV, where its cross-section for each volume is 44 μm² per μm³ and ε is 1.1 + 6.2i for the polarisation that absorbs most. The sphere's plasmon needs ε₁ near −3.5 and a small ε₂.", "From 6.59 eV to 6.88 eV, ε₁ is negative for one polarisation and positive for another, and that is the widest of several such stretches. But to count as hyperbolic it has to be larger in size than ε₂ in both, and no such range is 0.05 eV wide. Within that stretch it comes nearest at 6.64 eV, where ε is 2.0 + 9.0i across c and −0.20 + 9.9i along c."]}, "run_times": {"this_property": ["r²SCAN single point with independent-particle optics (5 atoms, 1,008 k-points, 252-point k-mesh for the optics, 71 bands, k·p interpolation between the k-points): 41 s on 4 vCPUs (Intel Xeon)."]}}